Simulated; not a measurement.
{"formula": "Ni2P2Se3S3", "space_group": "P1", "property": "band gap and magnetic moments under pressure", "method": {"name": "r²SCAN+rVV10, from cells of slightly less and more volume with the shape and atoms relaxed, at 0 K", "program": "dft", "known_error": "In our tests of r²SCAN on nine mostly stiff crystals without moments, the gap's dE/d ln V was on average 1.0 eV from the measured one and its dE/dP 7 meV per GPa, though a soft crystal's error per GPa can be many times that, and those tests say nothing of a magnet's slopes."}, "notes": ["Its molecules, chains or layers are only weakly bound to one another, so the modulus, and any slope per GPa, is rough.", "The remaining notes are on the crystal's structure and ground state.", "Without a U, the gap in r²SCAN+rVV10 of a compound with moments on an open d shell can be several times too narrow.", "r²SCAN+rVV10 can choose the wrong magnetic order, or give one to a crystal that really has none."], "values": {"gap_slope_with_pressure_meV_per_GPa": -48.2, "gap_slope_with_log_volume_eV": 1.36, "least_direct_gap_slope_with_log_volume_eV": 1.31, "log_moment_slope_with_log_volume": 0.13, "hydrostatic_bulk_modulus_GPa": 28.2}, "structure": {"cell": {"a": 5.939, "b": 5.971, "c": 6.772, "alpha": 81.47, "beta": 73.55, "gamma": 60.52}, "sites": [["Ni", "1a", 0, 0, 0], ["Ni", "1a", 0.3332, 0.3441, 0.0014], ["P", "1a", 0.6251, 0.6572, 0.1618], ["P", "1a", 0.7108, 0.6722, 0.827], ["Se", "1a", 0.0968, 0.3228, 0.7473], ["Se", "1a", 0.2447, 0.0108, 0.2477], ["Se", "1a", 0.7422, 0.0269, 0.7486], ["S", "1a", 0.3914, 0.6734, 0.7688], ["S", "1a", 0.5988, 0.3244, 0.2279], ["S", "1a", 0.9367, 0.664, 0.2277]], "relaxed_in": "r²SCAN+rVV10", "starting_structure": "a calculated one from the Alexandria database"}, "ground_state": {"method": "r²SCAN+rVV10", "program": "dft", "energy_above_hull_meV_per_atom": 5, "band_gap_eV": 1.37, "magnetic_order": "antiferromagnetic"}, "notes_on_the_results": {"notes": ["With 2% less and more volume (steps of 0.02 in ln V), and the shape and atoms relaxed, in the same magnetic order, the pressure changes by +0.63 and −0.50 GPa, which is a bulk modulus of 28.2 GPa. Each 1% of volume changes a by 0.13%, b by 0.13% and c by 0.70%, and the angles too.", "The r²SCAN+rVV10 gap changes by −29 meV when squeezed and by +25 meV when stretched, so dE/d ln V is 1.36 eV and dE/dP is −48.2 meV per GPa.", "The least direct gap changes by −28 meV when squeezed and by +24 meV when stretched, so its dE/d ln V is 1.31 eV and its dE/dP is −46.3 meV per GPa.", "The integral of the spin density's size, which is 0.38 μB per atom, changes by −0.27% when squeezed and by +0.24% when stretched, so d ln m/d ln V is 0.13."]}, "run_times": {"this_property": ["r²SCAN+rVV10 relaxation in a fixed cell, 11 runs (20 atoms, 100 k-points, spin-polarised): from 62 s (3 steps) to 2.5 min (5 steps) on 16 vCPUs, summing to 18 min.", "r²SCAN+rVV10 single point with band energies, 3 runs (20 atoms, 100 k-points, bands at 83 k-points, spin-polarised): 68 to 82 s each on 16 vCPUs (AMD EPYC), summing to 3.6 min.", "Together these used 5.9 vCPU-hours."]}}